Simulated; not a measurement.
{"formula": "Ce2NBr", "space_group": "P6_3/mmc", "property": "band gap", "method": {"name": "HSE06, without phonons or spin–orbit coupling", "program": "dft", "known_error": "In our tests HSE06 left no gap in two magnets that are measured to have one of about 1 eV or more."}, "notes": ["The calculation keeps the crystal's symmetry, so it could miss a gap that needs orbitals or charges to order, or atoms to pair.", "The remaining notes are on the crystal's structure and ground state.", "r²SCAN leaves the 4f electron of trivalent Ce at the Fermi level, which can make an insulator a metal. A partly filled 4f shell has several states in r²SCAN, and a calculation can end in one that is up to 0.1 eV per atom above the lowest.", "r²SCAN can give a metal moments that are too large, or that the real one lacks, and can choose the wrong order."], "values": {"band_gap_eV": 0.0}, "structure": {"cell": {"a": 3.702, "c": 14.9}, "sites": [["Ce", "4f", "1/3", "2/3", 0.5898], ["N", "2a", 0, 0, 0], ["Br", "2c", "1/3", "2/3", 0.25]], "relaxed_in": "r²SCAN", "starting_structure": "a calculated one, made by putting other elements into a structure from the Materials Project or the Crystallography Open Database and relaxing it with the learned potential PET-OMat"}, "ground_state": {"method": "r²SCAN", "program": "dft", "energy_above_hull_meV_per_atom": 3, "band_gap_eV": 0.0, "magnetic_order": "antiferromagnetic"}, "run_times": {"this_property": ["HSE06 single point with band energies, 2 runs (8 atoms, 128 k-points, bands at 3 k-points, spin-polarised): 7.1 to 8.4 min each on 16 vCPUs (AMD EPYC).", "PBEsol+U single point, 3 runs (8 atoms, 16 k-points, spin-polarised): 15 to 26 s each on 4 vCPUs, summing to 57 s.", "PBEsol+U search for the lowest filling of the orbitals (8 atoms, 16 k-points, spin-polarised, light settings): 37 s on 4 vCPUs (Intel Xeon Platinum 8124M).", "Together these used 4.2 vCPU-hours."]}}